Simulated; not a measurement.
{"formula": "Zr4Fe2In5", "space_group": "P2/m", "property": "core-level shift in X-ray photoemission", "of": {"line": "Zr 3d", "reference": "zirconium, in space group 194"}, "method": {"name": "r²SCAN without spin–orbit coupling, with a core electron lifted to the Fermi level on one atom in a supercell of 44 atoms, and the valence electrons relaxed (ΔSCF). Our own script subtracts the reference crystal's result", "program": "VASP 6.6.1", "known_error": "Our only tests on magnets were ten lines of Fe, Co, Ni, NiO, Co₃Sn₂S₂, CuBi₂O₄ and VN (to which r²SCAN gives moments), of which divalent Cu's lay 1.5 eV below the measured one, and the others from 0.7 below to 0.4 above, while in ionic oxides without moments most lines were about 1 eV too high."}, "notes": ["The sites of Zr are numbered as the structure lists them, and a value without a site is the mean over its atoms.", "A positive shift is a higher binding energy than the reference's. The initial-state part is from the level's depth in the ground state, and the screening part is positive where the hole is screened less well than in the reference. Satellites, vibrations and surfaces are left out.", "The level's depth is from the crystal's own cell, and the screening part from two runs of the supercell with the same settings, with the hole and without. There the hole's atom is a species of its own, and the others may have softer PAW files.", "The reference was calculated at its measured structure.", "The remaining notes are on the crystal's structure and ground state.", "r²SCAN puts the magnetic metals Cr, Fe and Co too low in energy beside many of their compounds, so one that has been made can seem unstable, most of all where that element is among its competing phases.", "r²SCAN can give a metal moments that are too large, or that the real one lacks, and can choose the wrong order."], "structure": {"cell": {"a": 7.52, "b": 3.331, "c": 9.073, "beta": 95.14}, "sites": [["Zr", "2m", 0.2946, 0, 0.5626], ["Zr", "2m", 0.317, 0, 0.158], ["Fe", "2n", 0.4265, 0.5, 0.3691], ["In", "1b", 0, 0.5, 0], ["In", "2n", 0.0431, 0.5, 0.3325], ["In", "2n", 0.3439, 0.5, 0.8593]], "relaxed_in": "r²SCAN", "starting_structure": "a calculated one, made by putting other elements into a structure from the Materials Project or the Crystallography Open Database and relaxing it with the learned potential PET-OMat"}, "values": {"binding_energy_from_the_fermi_level_eV": 178.97, "binding_energy_shift_eV": 0.17, "initial_state_part_eV": 0.12, "screening_part_eV": 0.06, "binding_energy_from_the_fermi_level_by_site_eV": {"Zr1": 179.0, "Zr2": 178.94}, "binding_energy_shift_by_site_eV": {"Zr1": 0.2, "Zr2": 0.14}, "initial_state_part_by_site_eV": {"Zr1": 0.11, "Zr2": 0.12}, "screening_part_by_site_eV": {"Zr1": 0.1, "Zr2": 0.02}, "counted_from": "the Fermi level", "reference_counted_from": "the Fermi level"}, "ground_state": {"method": "r²SCAN", "program": "our DFT code", "energy_above_hull_meV_per_atom": 42, "magnetic_order": "ferromagnetic"}, "notes_on_the_results": {"notes": ["The spins were started in the crystal's ferromagnetic order. The reference, zirconium, is calculated with no moments allowed, so any shift includes what the moments themselves do."]}, "run_times": {"this_property": ["VASP, r²SCAN ground state with its core levels, 2 runs: 45 s (2 atoms, 5,733 k-points) and 31 min (11 atoms, 400 k-points, spin-polarised) on 16 vCPUs.", "VASP, r²SCAN ΔSCF core-level binding energy from a ground state and a core-hole run, 3 runs: from 9.2 min (36 atoms, 48 k-points) to 26 min (44 atoms, 3×3×3 k-mesh, spin-polarised) on 16 vCPUs, summing to 54 min.", "Together these used 23 vCPU-hours.", "Its runs, timed or not, include those on its reference."]}}